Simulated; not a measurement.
{"formula": "CrMn5", "space_group": "Cmmm", "property": "relaxed structure and formation energy", "method": {"name": "r²SCAN", "program": "dft", "known_error": "On magnetic metals in our tests, it missed measured formation enthalpies by 0.08 eV per atom and volumes by 2% on average. Its competing phases and elements may have used any of our builds. Put on one zero, their energies agreed within 0.13 meV per atom in nine of ten, but about one magnetic run in fifty ended in another state."}, "notes": ["The hull is built from a list of measured and predicted phases of these elements, in the same method. Most of those were relaxed by a learned potential and then loosely by DFT, which in a few left the potential's cell as it was.", "In our tests the cohesive energies of 22 transition metals missed by 0.4 eV per atom on average, and a compound carries its elements' errors in proportion.", "The states at the Fermi level are averaged over about 0.1 eV.", "A label such as Mn1 counts that element's sites, in the structure's order.", "The formation energy is relative to antiferromagnetic bcc Cr and antiferromagnetic δ-Mn (lower in r²SCAN than its usual form).", "Our list of phases has no other structure of this formula, so none was compared.", "r²SCAN puts the magnetic metals Cr, Fe and Co too low in energy beside many of their compounds, so one that has been made can seem unstable, most of all where that element is among its competing phases. In our tests, the formation energies of CoSb, Co₂P, Zr₂Co, HfCo₂, FeGe, FeSi and Cr₃Si lay about 0.1 to 0.2 eV per atom above measured ones, but those of Pt's alloys with Cr or Fe (CrPt₃, FePt, FePt₃ and Fe₃Pt) lay about as far below.", "r²SCAN can give a metal moments that are too large, or that the real one lacks, and can choose the wrong order.", "r²SCAN's large moments on Mn made several metals' volumes over 5% too large in our tests."], "caution": "Some of these results are doubtful; see the notes after them.", "values": {"formation_energy_eV_per_atom": 0.006, "energy_above_hull_meV_per_atom": 6, "cohesive_energy_eV_per_atom": 3.27, "band_gap_eV": 0.0, "states_at_fermi_level_per_eV_per_atom": 0.54, "unenhanced_sommerfeld_coefficient_mJ_per_K2_per_mol_of_atoms": 1.28, "density_g_per_cm3": 6.14, "volume_Å3_per_atom": 14.73, "magnetic_order": "ferrimagnetic", "kind_of_order_is_decided_in_this_method": false, "net_moment_μB_per_formula_unit": 0.35, "dimensions_of_bonding": 3, "is_polar": false, "nearest_neighbours_Å": {"Mn–Mn": 2.65, "Cr–Mn": 2.67}, "neighbours": {"Cr": "12 Mn (4 at 2.67, 4 at 2.68 and 4 at 3.11 Å) and 2 Cr at 3.01 Å", "Mn1": "10 Mn (4 at 2.65, 2 at 3.01 and 4 at 3.12 Å) and 4 Cr at 2.68 Å", "Mn2": "12 Mn at 2.65 to 3.17 Å and 2 Cr at 3.11 Å", "Mn3": "2 Cr at 2.67 Å and 12 Mn at 2.68 to 3.15 Å"}, "lowest_mixture_of_other_formulas": [{"formula": "Mn", "share_of_atoms": 0.833}, {"formula": "Cr", "share_of_atoms": 0.167}], "energy_above_that_mixture_meV_per_atom": 6}, "structure": {"cell": {"a": 4.426, "b": 13.269, "c": 3.01}, "sites": [["Cr", "2a", 0, 0, 0], ["Mn", "2c", 0.5, 0, 0.5], ["Mn", "4i", 0, 0.3354, 0], ["Mn", "4j", 0, 0.1658, 0.5]], "relaxed_in": "r²SCAN", "before_relaxation": {"source": "a calculated one from the Alexandria database", "space_group": "Cmmm", "cell": {"a": 3.733, "b": 11.18, "c": 3.328}, "sites": [["Cr", "2a", 0, 0, 0], ["Mn", "2c", 0.5, 0, 0.5], ["Mn", "4i", 0, 0.3291, 0], ["Mn", "4j", 0, 0.1669, 0.5]]}}, "notes_on_the_results": {"notes": ["DFT reaches this structure both by itself and after a learned potential has taken the relaxation's first steps. No distortion of lower symmetry was looked for, except any that an order of spins or orbitals brings, so the crystal may be unstable against one.", "The crystal's relaxation moved far from the starting structure.", "The magnetic order is undecided, since the lowest states are too close to rank with confidence."]}, "run_times": {"relaxation_and_ground_state": ["The learned potential PET-OMat, first guess at the structure, which DFT may not use (6 atoms): 11 s on 4 vCPUs (AMD EPYC).", "r²SCAN single point, 3 runs (6 atoms, spin-polarised): from 87 s (120 k-points) to 2.0 min (160 k-points) on 4 vCPUs (Intel Xeon), summing to 5.2 min.", "r²SCAN relaxation, 12 runs (spin-polarised): from 10 s (6 atoms, 432 k-points, 5 steps) to 1.8 min (12 atoms, 192 k-points, 15 steps) on 16 vCPUs (Intel Xeon), summing to 9.7 min.", "r²SCAN relaxation, 2 runs (6 atoms, spin-polarised): 11 s (200 k-points, 4 steps) and 32 s (192 k-points, 13 steps) on 4 vCPUs (Intel Xeon).", "r²SCAN single point, 62 runs (6 atoms, spin-polarised): from 10 s (560 k-points, light settings) to 45 s (972 k-points) on 4 vCPUs (Intel Xeon), summing to 21 min.", "r²SCAN single point, 46 runs (12 atoms, spin-polarised): from 6 s (240 k-points, light settings) to 37 s (540 k-points) on 16 vCPUs, summing to 12 min.", "r²SCAN single point with band energies (6 atoms, 972 k-points, bands at 375 k-points, spin-polarised): 20 s on 16 vCPUs (Intel Xeon).", "Together these used 7.6 vCPU-hours."]}}